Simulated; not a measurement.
{"formula": "BiNiO3", "space_group": "P-1", "property": "effective masses", "method": {"name": "r²SCAN+U without spin–orbit coupling or phonons, as the bare bands' conductivity masses, averaged over each edge's carriers at 300 K", "program": "The DFT code and BoltzTraP2 26.3.1"}, "notes": ["A carrier's mass is the harmonic mean over directions.", "The distance to the next band is the least at one k-point, among the states within 0.1 eV of the edge.", "A density-of-states mass is that of one band with both spins which would hold as many carriers.", "The moments are held in their order, which a real crystal may have lost at 300 K. Another order, even of nearly the same energy, can halve or double a heavy mass.", "These masses can depend strongly on the U, and with the same U two codes differed by a quarter in one of our tests. Real carriers in such a crystal may hop as small polarons, which are left out.", "Coordinates of k are in the reciprocal axes of the conventional cell.", "The remaining notes are on the crystal's structure and ground state.", "The measured crystal that matches it was made under high pressure, and may be only metastable at normal pressure.", "In our tests on oxides of divalent Mn or Ni, the gap in r²SCAN with a U was mostly too narrow, by up to 1.8 eV.", "r²SCAN+U can choose the wrong magnetic order, or give one to a crystal that really has none."], "caution": "Some of these results are doubtful; see the notes after them.", "structure": {"cell": {"a": 5.403, "b": 5.666, "c": 7.734, "alpha": 92.12, "beta": 90.05, "gamma": 91.71}, "sites": [["Bi", "2i", 0.0087, 0.5548, 0.2311], ["Bi", "2i", 0.4891, 0.0594, 0.2773], ["Ni", "1a", 0, 0, 0], ["Ni", "1b", 0, 0, 0.5], ["Ni", "1e", 0.5, 0.5, 0], ["Ni", "1h", 0.5, 0.5, 0.5], ["O", "2i", 0.1434, 0.0349, 0.7494], ["O", "2i", 0.1659, 0.328, 0.0306], ["O", "2i", 0.2151, 0.2699, 0.4128], ["O", "2i", 0.317, 0.8342, 0.0859], ["O", "2i", 0.3281, 0.8126, 0.4565], ["O", "2i", 0.3933, 0.5781, 0.7589]], "relaxed_in": "r²SCAN+U (U = 2.4 eV on Ni)", "starting_structure": "a calculated one from the Open Quantum Materials Database"}, "values": {"electron_mass_mₑ": 1.7, "electron_masses_by_direction_mₑ": {"at 21° from a": 1.2, "at 10° from the normal to the ab plane": 1.6, "at 22° from the normal to the ac plane": 2.8}, "electron_density_of_states_mass_mₑ": 1.1, "effective_density_of_conduction_states_at_300_K_per_cm3": 2.8e+19, "conduction_bottom_at": "zone-boundary point k = (0.5, 0, 0)", "distance_to_the_next_conduction_band_of_its_spin_eV": 0.23, "distance_to_the_conduction_bottom_of_the_other_spin_eV": 0.08, "hole_mass_mₑ": 3.4, "hole_masses_by_direction_mₑ": {"at 24° from [10−1]": 3.0, "at 14° from [101]": 3.5, "at 15° from the normal to the ac plane": 3.9}, "hole_density_of_states_mass_mₑ": 3.7, "effective_density_of_valence_states_at_300_K_per_cm3": 1.8e+20, "valence_top_at": "zone-boundary point k = (0.5, −0.5, 0.5)", "distance_to_the_next_valence_band_of_its_spin_eV": 0.13, "distance_to_the_valence_top_of_the_other_spin_eV": 0.04}, "ground_state": {"method": "r²SCAN+U", "program": "dft", "energy_above_hull_meV_per_atom": 26, "magnetic_order": "ferrimagnetic"}, "notes_on_the_results": {"notes": ["The gap of these bands, 0.89 eV, is well under HSE06's, 1.52, but HSE06 can overstate the gaps of such compounds, so either may be the nearer.", "The remaining notes are on the crystal's structure and ground state.", "The crystal's relaxation began in space group Pnma with 20 atoms in the primitive cell, and didn't keep that symmetry.", "Its opposed Ni moments are equal, as in an antiferromagnet, and it counts as ferrimagnetic only because no symmetry relates their sites."], "on_the_method": {"known_error": "We have no test on magnets or on bands as narrow as its holes', whose masses depend strongly on the functional and the U, and whose real carriers often hop as small polarons."}}, "run_times": {"this_property": ["r²SCAN+U single point with band energies, 5 runs (20 atoms, 168 k-points, spin-polarised): from 44 s (bands at 122 k-points) to 80 s (bands at 320 k-points) on 16 vCPUs (AMD EPYC), summing to 5.1 min.", "BoltzTraP2, band interpolation and Boltzmann transport (20 atoms, 10 bands, 667 irreducible k-points): 16 s on 4 vCPUs (AMD EPYC).", "Together these used 83 vCPU-minutes."]}}